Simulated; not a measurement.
{"title": "Co-reactant's ligand exchange, on hydroxylated monoclinic HfO₂(-111), with 2.3 terminal OH and 2.3 bridging OH per nm²: first SiCl₄ binds at O–H and loses Cl as HCl; and in this step H₂O replaces the grafted group's Cl with OH, releasing HCl", "sort": "co-reactant's ligand exchange", "process": "Steps of this sort occur in a co-reactant's half-cycle of atomic layer deposition. These molecules and this surface are one of many combinations that were calculated for comparison, and need not be a working process.", "equation": "O–SiCl₃* + H₂O → O–SiCl₂(OH)* + HCl", "notation": "A star marks what is bound to the surface. The atoms before a grafted atom count the surface's hydrogens that its ligands have taken, and it may be bonded to more.", "surface": "hydroxylated monoclinic HfO₂(-111), with 2.3 terminal OH and 2.3 bridging OH per nm², carrying the product of O–H* + SiCl₄ → O–SiCl₃* + HCl. Its Si atom is bonded to two O of the face's own", "molecules": ["SiCl₄, silicon tetrachloride", "H₂O, water", "HCl, hydrogen chloride"], "series": [{"series": "on several surfaces: first SiCl₄ binds at X–H and loses Cl as HCl; and in this step H₂O replaces the grafted group's Cl with OH, releasing HCl", "what_changes": "the surface", "here": "hydroxylated monoclinic HfO₂(-111), with 2.3 terminal OH and 2.3 bridging OH per nm²"}, {"series": "on hydroxylated monoclinic HfO₂(-111), with 2.3 terminal OH and 2.3 bridging OH per nm²: first MCl₄ binds at O–H and loses Cl as HCl; and in this step H₂O replaces the grafted group's Cl with OH, releasing HCl", "what_changes": "the central atom M", "here": "Si"}, {"series": "on hydroxylated monoclinic HfO₂(-111), with 2.3 terminal OH and 2.3 bridging OH per nm²: first SiL₄ binds at O–H and loses L as HL; and in this step H₂O replaces the grafted group's L with OH, releasing HL", "what_changes": "the ligand L", "here": "Cl"}, {"series": "on hydroxylated monoclinic HfO₂(-111), with 2.3 terminal OH and 2.3 bridging OH per nm²: first a precursor of Si binds at O–H and loses Cl as HCl; and in this step H₂O replaces the grafted group's Cl with OH, releasing HCl", "what_changes": "the rest of the precursor", "here": "SiCl₄"}], "method": {"slab": "The slab was cut from the bulk crystal, with 3 trilayers, of which the lowest is held. Water was split on it, at places that were sought with the learned potential PET-MAD and ranked in r²SCAN+rVV10. Its back has the same ending, which is held too. The cell has r²SCAN+rVV10's own lattice constants. A terminal OH can lean over to bridge two Hf at almost no change of energy, so an adsorbate can move it. On the like face of ZrO₂ every OH is bridging. For this record DFT relaxed all but the 45 held atoms of the slab's 129 (Hf₃₆SiH₁₁O₇₈Cl₃), in a periodic cell of 11.87 by 12.09 Å at 114° (1.31 nm²) that is 27.5 Å high. Any DFT that went into making the slab beforehand, as for its lattice constants, was done in our DFT code, another plane-wave PAW code.", "dft": "Plane-wave PAW DFT in VASP 6.6.1, with a cutoff of 500 eV, the Γ point alone, Gaussian smearing of 0.01 eV and a dipole correction. Each gas is one molecule in a box, at the same cutoff. The PAW datasets are VASP's Cl_h, H_GW, Hf_sv_GW, O_GW_new and Si, whose projectors are applied in real space on slabs. Structures were converged on r²SCAN+rVV10's own forces, to 0.03 eV/Å unless a doubt says otherwise, by our optimiser, in which a learned potential only chooses the next point. Each energy is then a single point from a fresh start, with its total moment held at a whole number. Where a closed shell on a slab had orbitals that polarise easily, or a narrow gap, a start with opposed moments was tried too, and a triplet if that won, if the gap was narrow or, in r²SCAN+rVV10, if one atom had filled and empty levels close together. A molecule with a small gap was tried at other total moments. Other methods began from r²SCAN+rVV10's moments, and on a slab kept an open shell's total. The lowest state is given, and that search can miss a lower one. The values in HSE06-D3(BJ), rev-vdW-DF2 and RPBE are such single points on r²SCAN+rVV10's structures, and not those methods' own minima or saddles. RPBE has no dispersion term, so can put a state that dispersion binds, as it does a large adsorbed molecule, far too high. Short launches in RPBE start each run, seed its spins, and print the charges of r²SCAN+rVV10's orbitals, which they then hold still. Their energies and forces, of which VASP can warn, aren't used.", "search": "Paths were searched with the potential PET-MAD (PET-MAD-S 1.6, learned from r²SCAN without spin), with D3(BJ) added. From 7 choices of reacting atoms it relaxed 197 poses with the bonds half made, tried to climb from 33 of them to saddles, and drove the bonds from 20 other starts, and found 15 paths, repeats included. The choices were of these sorts: at the grafted Si, with the molecule's hydrogen going straight to the Cl; at the grafted Si, with the molecule's proton passed on by an OH bonded to two Hf; at the grafted Si, with the molecule's proton passed on by an OH bonded to one Hf. A second learned potential made 148 further searches for saddles and relaxed 200 poses of the adsorbed gas. The path that is given began as the second potential's proposal. 8 of the lowest paths were then tried in DFT. The record gives one that runs downhill from the gas if there is one, and otherwise the lowest, preferring those without side reactions. Each saddle has a negative curvature in DFT, and was followed down on both sides. A lower path, or another reaction altogether, may exist. Any barrier between the gas and the path's start wasn't searched for in DFT.", "zero_point_terms": "They are harmonic, from the vibrations of 10 atoms at and around the reacting bonds, with all the others held. Each is for r²SCAN+rVV10's own states, and needn't suit a method whose value is between others. DFT's are from central differences of 0.03 Å, which soften the turning of an X–H, so that a free H₂'s or HF's reads up to about 200i cm⁻¹. "}, "known_errors": ["This sort of step missed our check against measurements. Against 4 measured apparent activation energies, of silanes with silica's OH and of water with Al–CH₃, with zero-point terms added, r²SCAN+rVV10 was off by 0.27 eV on average (31% of their mean size), and too low in 2. On the same structures the error was 0.26 eV (30%) in HSE06-D3(BJ), 0.28 eV (33%) in rev-vdW-DF2, 0.48 eV (56%) in RPBE. Of 5 differences over 0.3 eV between those cases, r²SCAN+rVV10 had the right sign in 3, and was off by 0.45 eV (55%) on average. One reference was measured in supercritical CO₂, and one is our slope through two measured rates. No barrier of a metal precursor, or on a nitride, was checked. As a rough test of energies, one molecule's ligand exchanges in r²SCAN+rVV10 released this share of a whole cycle's measured heat, which includes the film's condensation: 72% for Al₂O₃. These checks, and any counts of repeated searches, are from calculations in our DFT code, another code. On our DFT code's structures for 81 cases, VASP's barriers and energies differed from that code's by a mean 0.016 eV in r²SCAN+rVV10 (1.4% of their mean size), by 0.009 eV or less in HSE06-D3(BJ) and RPBE (under 1%), and by 0.031 eV in rev-vdW-DF2 (3%). In the 38 quickest of 64 cases that were repeated whole, r²SCAN+rVV10's values differed by a median 0.013 eV (1%). But three of those searches ended with another path or site, and had values up to fourfold, or 1.5 eV, apart.", "In 97 random steps of this kind, searched with one potential, a second search with twice the tries found a path more than 0.1 eV lower, or one with no barrier, in 16, where barriers averaged 0.9 eV. Three slower ones hadn't ended, and neither search can find a mechanism that wasn't among its routes.", "In our DFT code, a finer k-mesh moved barriers and reaction energies by under 0.01 eV on average (under 1%), and by 0.17 eV at most.", "Energies are electronic ones, extrapolated to no smearing, with no zero-point, thermal or entropy terms and no spin–orbit coupling. They hold for this slab and coverage, and the slab's size wasn't varied for this case."], "doubts": ["Some of these results are doubtful; see the notes after them."], "reacting_bonds": {"site_and_mechanism": "at the grafted Si, with the molecule's hydrogen going straight to the Cl", "bonds_to_form": ["H131–Cl127", "Si126–O130"], "bonds_to_break": ["O130–H131", "Si126–Cl127"], "bonds_free_to_break_or_stay": ["Hf107–Cl127"]}, "outcome": "Two saddles were found on the path.", "values": [{"quantity": "barrier", "definition": "The energy of saddle 2 less that of intermediate 1. It's the path's largest rise from a minimum to a later saddle. In rev-vdW-DF2 and RPBE, another of the path's saddles or minima gives a larger value, which is the one given.", "eV": {"r²SCAN+rVV10": 1.41, "HSE06-D3(BJ)": 1.49, "rev-vdW-DF2": 1.33, "RPBE": 1.2}, "agreement": "The slab's 3 methods with dispersion span 0.16 eV, or 11% of r²SCAN+rVV10's value.", "zero_point_term_to_add_eV": {"r²SCAN+rVV10": -0.16}}, {"quantity": "saddle's energy from the gas", "definition": "The energy of saddle 2 less that of the reactants apart. It's negative where the saddle lies below the gas's level.", "eV": {"r²SCAN+rVV10": -0.09, "HSE06-D3(BJ)": 0.08, "rev-vdW-DF2": 0.03, "RPBE": 0.46}, "agreement": "The slab's 3 methods with dispersion disagree on the sign, and span 0.17 eV. RPBE, without dispersion, has the opposite sign to r²SCAN+rVV10.", "zero_point_term_to_add_eV": {"r²SCAN+rVV10": -0.03}}, {"quantity": "reverse barrier", "definition": "The energy of saddle 2 less that of the path's end. It's the largest such rise on the way back from the path's end.", "eV": {"r²SCAN+rVV10": 0.86, "HSE06-D3(BJ)": 0.87, "rev-vdW-DF2": 0.81, "RPBE": 0.86}, "agreement": "The slab's 3 methods with dispersion span 0.06 eV, or 7% of r²SCAN+rVV10's value.", "zero_point_term_to_add_eV": {"r²SCAN+rVV10": -0.06}}, {"quantity": "adsorption energy", "definition": "The energy of the adsorbed complex less that of the reactants apart. It's negative where the gas binds, before it reacts. Only places near the reacting sites were searched.", "eV": {"r²SCAN+rVV10": -1.47, "HSE06-D3(BJ)": -1.36, "rev-vdW-DF2": -1.3, "RPBE": -0.74}, "agreement": "The slab's 3 methods with dispersion agree on the sign, and span 0.17 eV, or 12% of r²SCAN+rVV10's value. RPBE, without dispersion, has the same sign as r²SCAN+rVV10.", "zero_point_term_to_add_eV": {"r²SCAN+rVV10": 0.12}}, {"quantity": "reaction energy", "definition": "The energy of the products apart less that of the reactants apart. It's negative where the step releases energy. The surface after was relaxed from this path's end, and may not be in its lowest form.", "eV": {"r²SCAN+rVV10": -0.54, "HSE06-D3(BJ)": -0.36, "rev-vdW-DF2": -0.41, "RPBE": -0.36}, "agreement": "The slab's 3 methods with dispersion agree on the sign, and span 0.18 eV, or 33% of r²SCAN+rVV10's value. RPBE, without dispersion, has the same sign as r²SCAN+rVV10.", "zero_point_term_to_add_eV": {"r²SCAN+rVV10": -0.02}}, {"quantity": "reaction energy to the lowest product found", "definition": "The same equation's energy, to the lowest product of a separate search over sites and conformers, which a learned potential proposed and DFT relaxed. No path to that product was calculated. This case's series take this value. Its route or site, before it relaxed: at the grafted Si, with the molecule's proton passed on by an OH bonded to one Hf. In it Hf100 is bonded to O79, O103, O112, O94, O130, O88 and O109; O123 is bonded to H131, Hf99 and Hf108; Si126 is bonded to O121, O130, O109, Cl129 and Cl127; O130 is bonded to H132, Si126 and Hf100; H131 is bonded to O123.", "eV": {"r²SCAN+rVV10": -0.74, "HSE06-D3(BJ)": -0.55, "rev-vdW-DF2": -0.62, "RPBE": -0.6}, "agreement": "The slab's 3 methods with dispersion agree on the sign, and span 0.19 eV, or 26% of r²SCAN+rVV10's value. RPBE, without dispersion, has the same sign as r²SCAN+rVV10."}, {"quantity": "reaction energy before anything leaves", "definition": "The energy of the path's end less that of the reactants apart.", "eV": {"r²SCAN+rVV10": -0.95, "HSE06-D3(BJ)": -0.79, "rev-vdW-DF2": -0.77, "RPBE": -0.4}, "agreement": "The slab's 3 methods with dispersion agree on the sign, and span 0.18 eV, or 19% of r²SCAN+rVV10's value. RPBE, without dispersion, has the same sign as r²SCAN+rVV10.", "zero_point_term_to_add_eV": {"r²SCAN+rVV10": 0.03}}, {"quantity": "desorption energy of what leaves", "definition": "The energy of the products apart less that of the path's end. It includes the surface's relaxation afterwards, and no barrier to it was searched for.", "eV": {"r²SCAN+rVV10": 0.41, "HSE06-D3(BJ)": 0.43, "rev-vdW-DF2": 0.37, "RPBE": 0.04}, "agreement": "The slab's 3 methods with dispersion agree on the sign, and span 0.06 eV, or 15% of r²SCAN+rVV10's value. RPBE, without dispersion, has the same sign as r²SCAN+rVV10.", "zero_point_term_to_add_eV": {"r²SCAN+rVV10": -0.05}}], "rate_constants": {"about": "log₁₀ of rates in s⁻¹ over one saddle at one site, by harmonic transition-state theory. Each takes its method's energies, and r²SCAN+rVV10's quantum vibrations of the atoms that the zero-point terms cover, with those under 50 cm⁻¹ raised to that. The spread is that of the methods with dispersion. It isn't the whole error, since tunnelling, other paths, anharmonic motion and the other atoms' entropy are left out. None is given where a barrier is too low for the theory, or from a molecule that the method binds by under 3kT. They haven't been checked against measurements, and aren't rates of growth or etching.", "tables": [{"of": "From the gas over saddle 2. It's for a free site and an ideal gas at 1 Torr, and holds while adsorbed molecules mostly desorb again. None is given where they would mostly fill the site.", "rates": [{"celsius": 300, "log10_per_second": {"r²SCAN+rVV10": null, "HSE06-D3(BJ)": null, "rev-vdW-DF2": 2.6, "RPBE": -1.1}}, {"celsius": 400, "log10_per_second": {"r²SCAN+rVV10": 3.5, "HSE06-D3(BJ)": 2.3, "rev-vdW-DF2": 2.6, "RPBE": -0.6}, "spread_in_decades": 1.2}]}, {"of": "From intermediate 1 over saddle 2. In rev-vdW-DF2 and RPBE another saddle or minimum gives a larger rise, so there the step is probably slower.", "rates": [{"celsius": 100, "log10_per_second": {"r²SCAN+rVV10": -3.8, "HSE06-D3(BJ)": -4.9, "rev-vdW-DF2": -1.7, "RPBE": -0.4}, "spread_in_decades": 3.2}, {"celsius": 200, "log10_per_second": {"r²SCAN+rVV10": -0.1, "HSE06-D3(BJ)": -1.0, "rev-vdW-DF2": 1.5, "RPBE": 2.5}, "spread_in_decades": 2.5}, {"celsius": 300, "log10_per_second": {"r²SCAN+rVV10": 2.3, "HSE06-D3(BJ)": 1.5, "rev-vdW-DF2": 3.6, "RPBE": 4.4}, "spread_in_decades": 2.1}, {"celsius": 400, "log10_per_second": {"r²SCAN+rVV10": 4.0, "HSE06-D3(BJ)": 3.3, "rev-vdW-DF2": 5.1, "RPBE": 5.8}, "spread_in_decades": 1.8}]}, {"of": "Backwards from the path's end over saddle 2. The molecule can desorb instead, so this doesn't rank gases by how readily they react.", "rates": [{"celsius": 100, "log10_per_second": {"r²SCAN+rVV10": 1.6, "HSE06-D3(BJ)": 1.6, "rev-vdW-DF2": 2.4, "RPBE": null}, "spread_in_decades": 0.8}, {"celsius": 200, "log10_per_second": {"r²SCAN+rVV10": 4.0, "HSE06-D3(BJ)": 3.9, "rev-vdW-DF2": 4.5, "RPBE": null}, "spread_in_decades": 0.6}, {"celsius": 300, "log10_per_second": {"r²SCAN+rVV10": 5.5, "HSE06-D3(BJ)": 5.4, "rev-vdW-DF2": 5.9, "RPBE": null}, "spread_in_decades": 0.5}, {"celsius": 400, "log10_per_second": {"r²SCAN+rVV10": 6.5, "HSE06-D3(BJ)": 6.5, "rev-vdW-DF2": 6.9, "RPBE": null}, "spread_in_decades": 0.4}]}]}, "notes": ["Where two minima follow each other on the path, the saddle between them wasn't located. They can differ in conformation or in bonding.", "HSE06-D3(BJ)'s exact exchange is on VASP's coarser grid (PRECFOCK = Fast). "], "states": {"about": "All of these are r²SCAN+rVV10's, unless a key names another method. An atom's number is its place in the cell, and a bonded neighbour is any atom within about 1.3 times the sum of the covalent radii, which at a saddle can be a mere contact. Energies count from the surface before the step, with any arriving gas far away. An imaginary wavenumber is from DFT's curvature along a direction that the optimiser's model gave, so its size is roughly a lower limit. Stiff vibrations are the harmonic ones above 1300 cm⁻¹, of the atoms around the reacting bonds alone. A slab's gap and edges are those of the whole thin slab at its k-points, surface states and underside included, so they aren't the material's own. Where a molecule has no bound empty level, its LUMO is a state of its box. The dipole is the whole cell's, and is positive where its positive end is on top. Bader's charges are from VASP's smooth valence density, in basins that critic2 found, and in tests lay up to 0.23 e from those of our DFT code (about 6% of Si's, and 10% of H's). ", "in_order": [{"state": "the surface before the step", "is": "a minimum", "lengths_Å": {"Si126–Cl127": 2.19, "Hf107–Cl127": 2.65}, "bonded_neighbours_Å": {"Hf107": "O96 2.01, O83 2.05, O116 2.14, O85 2.14, O114 2.20, O109 2.28, Cl127 2.65", "Si126": "O121 1.63, O109 1.81, Cl129 2.12, Cl128 2.16, Cl127 2.19", "Cl127": "Si126 2.19, Hf107 2.65"}, "bader_charges_e": {"Hf107": 2.65, "Si126": 3.01, "Cl127": -0.71}, "gap_eV": {"r²SCAN+rVV10": 4.55, "HSE06-D3(BJ)": 5.59}, "band_edges_from_the_vacuum_eV": {"r²SCAN+rVV10": {"highest_filled": -7.53, "lowest_empty": -2.98}, "HSE06-D3(BJ)": {"highest_filled": -8.2, "lowest_empty": -2.61}}, "dipole_e_Å": -0.55}, {"state": "the arriving gas", "is": "a molecule of H₂O", "lengths_Å": {"O130–H131": 0.96}, "stiff_vibrations_per_cm": [1629, 3778, 3882], "bonded_neighbours_Å": {"O130": "H131 0.96, H132 0.96", "H131": "O130 0.96"}, "bader_charges_e": {"O130": -1.25, "H131": 0.62}, "homo_lumo_gap_eV": {"r²SCAN+rVV10": 7.19, "HSE06-D3(BJ)": 7.95}}, {"state": "the adsorbed complex", "is": "a minimum off the path, the lowest that was found with the gas whole, which may lie at another site", "energy_eV": -1.47, "lengths_Å": {"O130–H131": 0.97, "O130–Hf102": 2.27, "H132–O122": 1.62}, "stiff_vibrations_per_cm": [1661, 2869, 3729], "bonded_neighbours_Å": {"Hf102": "O81 2.05, O114 2.08, O104 2.12, O110 2.15, O96 2.16, O90 2.24, O130 2.27", "O122": "H124 0.96, Hf98 2.08", "O130": "H131 0.97, H132 1.01, Hf102 2.27", "H131": "O130 0.97", "H132": "O130 1.01"}, "bader_charges_e": {"Hf102": 2.67, "O122": -1.3, "O130": -1.31, "H131": 0.66, "H132": 0.68, "sum over the atoms from the gas": 0.03}, "gap_eV": {"r²SCAN+rVV10": 4.62, "HSE06-D3(BJ)": 5.67}, "dipole_e_Å": -0.42, "other_bonds_since_the_reactants": "Hf102–O130 formed"}, {"state": "the path's start", "is": "a minimum", "energy_eV": -1.41, "lengths_Å": {"H131–Cl127": 3.96, "Si126–O130": 5.87, "O130–H131": 1.03, "Si126–Cl127": 2.23, "Hf107–Cl127": 2.67}, "other_bonds_since_the_reactants": "Hf102–O130 formed"}, {"state": "saddle 1", "is": "a saddle", "energy_eV": -1.25, "lengths_Å": {"H131–Cl127": 3.52, "Si126–O130": 5.93, "O130–H131": 1.02, "Si126–Cl127": 2.75, "Hf107–Cl127": 2.56}, "angles_deg": {"O130–H131–Cl127": 69, "Si126–Cl127–H131": 161, "Hf107–Cl127–H131": 78, "H131–O130–Si126": 100, "Cl127–Si126–O130": 12}, "stiff_vibrations_per_cm": [1653, 2835, 3622], "bonded_neighbours_Å": {"Hf107": "O96 1.99, O83 2.08, O114 2.14, O85 2.17, O116 2.18, O109 2.27, Cl127 2.56", "Si126": "O121 1.61, O109 1.70, Cl129 2.06, Cl128 2.13", "Cl127": "Hf107 2.56", "O130": "H132 0.97, H131 1.02, Hf102 2.25", "H131": "O130 1.02"}, "bader_charges_e": {"Hf107": 2.65, "Si126": 2.99, "Cl127": -0.69, "O130": -1.35, "H131": 0.7}, "gap_eV": {"r²SCAN+rVV10": 4.81, "HSE06-D3(BJ)": 5.9}, "dipole_e_Å": -0.22, "other_bonds_since_the_reactants": "Hf102–O130 formed"}, {"state": "intermediate 1", "is": "a minimum", "energy_eV": -1.5, "lengths_Å": {"H131–Cl127": 3.21, "Si126–O130": 6.19, "O130–H131": 1.01, "Si126–Cl127": 3.54, "Hf107–Cl127": 2.62}, "stiff_vibrations_per_cm": [1655, 3010, 3248], "bonded_neighbours_Å": {"Hf107": "O96 1.99, O114 2.12, O83 2.13, O109 2.15, O116 2.16, O85 2.25, Cl127 2.62", "Si126": "O121 1.59, O109 1.63, Cl129 2.01, Cl128 2.09, Hf97 2.93", "Cl127": "Hf107 2.62", "O130": "H132 0.99, H131 1.01, Hf102 2.21", "H131": "O130 1.01"}, "bader_charges_e": {"Hf107": 2.66, "Si126": 3.06, "Cl127": -0.71, "O130": -1.35, "H131": 0.69}, "gap_eV": {"r²SCAN+rVV10": 4.63, "HSE06-D3(BJ)": 5.61}, "dipole_e_Å": -0.2, "other_bonds_since_the_reactants": "Hf102–O130 formed, and Hf100–O109 parted"}, {"state": "intermediate 2", "is": "a minimum", "energy_eV": -1.09, "lengths_Å": {"H131–Cl127": 2.1, "Si126–O130": 3.4, "O130–H131": 0.99, "Si126–Cl127": 5.93, "Hf107–Cl127": 3.97}, "other_bonds_since_the_reactants": "Hf98–Cl127, Hf106–O122 and Hf107–O130 formed, and Hf100–O109 parted"}, {"state": "saddle 2", "is": "a saddle", "energy_eV": -0.09, "lengths_Å": {"H131–Cl127": 1.53, "Si126–O130": 2.39, "O130–H131": 1.26, "Si126–Cl127": 4.66, "Hf107–Cl127": 3.92}, "angles_deg": {"O130–H131–Cl127": 171, "Si126–Cl127–H131": 21, "Hf107–Cl127–H131": 36, "H131–O130–Si126": 126, "Cl127–Si126–O130": 28}, "imaginary_wavenumber_per_cm": 334, "stiff_vibrations_per_cm": [1382, 3724], "bonded_neighbours_Å": {"Hf107": "O96 2.04, O83 2.06, O116 2.16, O130 2.17, O85 2.17, O114 2.18, O109 2.26", "Si126": "O121 1.61, O109 1.70, Cl129 2.06, Cl128 2.12", "Cl127": "H131 1.53", "O130": "H132 0.97, H131 1.26, Hf107 2.17", "H131": "O130 1.26, Cl127 1.53"}, "bader_charges_e": {"Hf107": 2.68, "Si126": 3.02, "Cl127": -0.64, "O130": -1.29, "H131": 0.53}, "gap_eV": {"r²SCAN+rVV10": 4.59, "HSE06-D3(BJ)": 5.73}, "dipole_e_Å": -0.42, "other_bonds_since_the_reactants": "Hf106–O122 and Hf107–O130 formed"}, {"state": "the path's end", "is": "a minimum", "energy_eV": -0.95, "lengths_Å": {"H131–Cl127": 1.31, "Si126–O130": 1.73, "O130–H131": 2.85, "Si126–Cl127": 3.96, "Hf107–Cl127": 4.71}, "stiff_vibrations_per_cm": [2522, 3764], "bonded_neighbours_Å": {"Hf107": "O83 2.04, O96 2.07, O116 2.16, O114 2.16, O85 2.16, O130 2.19, O109 2.29", "Si126": "O121 1.62, O130 1.73, O109 1.78, Cl128 2.14, Cl129 2.20", "Cl127": "H131 1.31", "O130": "H132 0.96, Si126 1.73, Hf107 2.19", "H131": "Cl127 1.31"}, "bader_charges_e": {"Hf107": 2.69, "Si126": 3.09, "Cl127": -0.4, "O130": -1.45, "H131": 0.37}, "gap_eV": {"r²SCAN+rVV10": 4.63, "HSE06-D3(BJ)": 5.77}, "dipole_e_Å": -0.14, "other_bonds_since_the_reactants": "Hf106–O122 and Hf107–O130 formed"}, {"state": "the surface after the step", "is": "a minimum", "lengths_Å": {"Si126–O130": 1.73}, "stiff_vibrations_per_cm": [3755], "bonded_neighbours_Å": {"Hf107": "O83 2.05, O96 2.07, O85 2.16, O114 2.16, O116 2.18, O130 2.20, O109 2.28", "Si126": "O121 1.62, O130 1.73, O109 1.81, Cl129 2.15, Cl128 2.15", "O130": "H132 0.97, Si126 1.73, Hf107 2.20"}, "bader_charges_e": {"Hf107": 2.69, "Si126": 3.09, "O130": -1.44}, "gap_eV": {"r²SCAN+rVV10": 4.61, "HSE06-D3(BJ)": 5.75}, "band_edges_from_the_vacuum_eV": {"r²SCAN+rVV10": {"highest_filled": -7.04, "lowest_empty": -2.43}, "HSE06-D3(BJ)": {"highest_filled": -7.83, "lowest_empty": -2.07}}, "dipole_e_Å": -0.19, "other_bonds_since_the_reactants": "Hf106–O122 and Hf107–O130 formed"}, {"state": "the leaving gas", "is": "a molecule of HCl", "lengths_Å": {"H131–Cl127": 1.28}, "stiff_vibrations_per_cm": [2977], "bonded_neighbours_Å": {"Cl127": "H131 1.28", "H131": "Cl127 1.28"}, "bader_charges_e": {"Cl127": -0.3, "H131": 0.3}, "homo_lumo_gap_eV": {"r²SCAN+rVV10": 7.79, "HSE06-D3(BJ)": 8.31}}]}, "structures": {"about": "Positions in Å of the reacting groups and the atoms that hold them, with the vacuum along +z. The slab is periodic in its plane, so two bonded atoms may be printed a cell apart. The minima and saddles are r²SCAN+rVV10's.", "the path's start": "O83 0.35 9.89 13.63; O85 -2.38 10.83 13.95; O96 0.69 12.44 14.84; Hf102 -0.47 14.31 14.89; Hf107 -0.59 10.93 15.12; O109 -1.57 8.94 15.66; O114 -1.71 12.73 15.50; O116 1.16 10.04 16.06; O121 -3.72 8.73 16.73; Si126 -2.21 8.78 17.33; Cl127 -1.28 10.77 17.70; Cl128 -0.91 7.07 17.56; Cl129 -2.73 8.69 19.38; O130 0.10 14.18 17.07; H131 1.08 13.90 17.12; H132 -0.41 13.49 17.52", "saddle 1": "O83 0.33 9.86 13.65; O85 -2.38 10.82 13.97; O96 0.69 12.46 14.82; Hf102 -0.47 14.32 14.88; Hf107 -0.58 10.96 15.17; O109 -1.57 9.02 15.78; O114 -1.72 12.75 15.46; O116 1.20 10.05 16.03; O121 -3.75 8.61 16.74; Si126 -2.25 8.70 17.31; Cl127 -0.93 11.08 17.70; Cl128 -1.06 6.95 17.60; Cl129 -2.57 9.04 19.32; O130 0.06 14.15 17.06; H131 1.05 13.94 17.12; H132 -0.39 13.38 17.44", "saddle 2": "O83 0.36 9.93 13.63; O85 -2.36 10.86 13.98; O96 0.77 12.55 15.11; Hf102 -0.45 14.32 14.78; Hf107 -0.54 10.99 15.15; O109 -1.48 9.00 15.69; O114 -1.70 12.80 15.49; O116 1.15 9.99 16.04; O121 -3.64 8.77 16.78; Si126 -2.10 8.81 17.27; Cl127 1.34 11.69 18.52; Cl128 -1.04 7.01 17.60; Cl129 -2.22 9.36 19.25; O130 -1.02 10.94 17.27; H131 0.01 11.24 17.92; H132 -1.64 11.64 17.52", "the path's end": "O83 0.40 10.02 13.63; O85 -2.36 10.89 13.96; O96 0.79 12.56 15.18; Hf102 -0.44 14.32 14.79; Hf107 -0.55 10.98 15.16; O109 -1.51 8.93 15.50; O114 -1.67 12.79 15.51; O116 1.14 10.01 16.07; O121 -3.60 8.85 16.76; Si126 -2.05 8.99 17.19; Cl127 1.09 9.90 19.43; Cl128 -0.89 7.23 17.58; Cl129 -2.35 9.25 19.36; O130 -1.36 10.57 17.16; H131 -0.17 9.56 19.55; H132 -1.52 11.14 17.91"}, "notes_on_the_results": {"doubts": ["Intermediate 2 lies 0.41 eV above intermediate 1. No path up to it was converged, so a higher saddle may lie there.", "By the path's end, Hf106–O122 formed too. The equation doesn't show that, and the energies include it.", "Another proposed path, which might be lower, came to nothing in DFT. The path has a hump, at which no saddle was found."]}, "run_times": ["search for the lowest product with the learned potential PET-MAD and D3(BJ), 2 runs (131 to 132 atoms): 264 to 388 s each on 16 vCPUs (AMD EPYC, Intel Xeon).", "first guesses at the step's saddles with the learned potential PET-MAD and D3(BJ), 2 runs (131 to 132 atoms): 643 to 653 s each on 16 vCPUs (AMD EPYC).", "relaxations with a learned potential, and not DFT, 3 runs (129 to 132 atoms): 43 to 58 s each on one shared H100.", "checks of the proposed structures with the learned potential PET-MAD and D3(BJ), 3 runs (131 to 132 atoms): 39 to 614 s each on 8 vCPUs (AMD EPYC).", "r²SCAN+rVV10 relaxation in VASP, with the learned potential PET-MAD choosing the steps (126 atoms): 1,140 s on 16 vCPUs (Intel Xeon).", "r²SCAN+rVV10 single point in VASP, after a rough start in RPBE, 22 runs (126 to 132 atoms): 388 to 929 s each on 32 vCPUs (AMD EPYC, Intel Xeon).", "r²SCAN+rVV10 relaxation of a molecule in VASP, with the learned potential PET-MAD choosing the steps, 3 runs (2 to 5 atoms): 64 to 163 s each on 8 vCPUs (AMD EPYC, Intel Xeon).", "r²SCAN+rVV10 single point of a molecule in VASP, after a rough start in RPBE, 3 runs (2 to 5 atoms): 86 to 91 s each on 8 vCPUs (AMD EPYC, Intel Xeon).", "r²SCAN+rVV10 relaxation in VASP, with the learned potential PET-MAD choosing the steps, 15 runs (129 to 132 atoms): 476 to 1,064 s each on 32 vCPUs (AMD EPYC, Intel Xeon).", "relaxations with the learned potential PET-MAD and D3(BJ), 2 runs (129 to 130 atoms): 56 to 111 s each on 16 vCPUs (Intel Xeon).", "search for the step's paths with the learned potential PET-MAD and D3(BJ) (132 atoms): 14,668 s on 16 vCPUs (AMD EPYC).", "searches for saddles and their ends with a learned potential, and not DFT, 3 runs (132 atoms): 17 to 747 s each on one shared H100.", "turning groups about their bonds, with no energies: 3 s on 4 vCPUs (AMD EPYC).", "r²SCAN+rVV10 search for saddles and their ends in VASP, with the learned potential PET-MAD choosing the steps (132 atoms): 54,369 s on 32 vCPUs (AMD EPYC).", "rev-vdW-DF2 single point in VASP, after a rough start in RPBE, 8 runs (129 to 132 atoms): 396 to 855 s each on 16 vCPUs (AMD EPYC, Intel Xeon).", "RPBE single point in VASP, after a rough start in RPBE, 8 runs (129 to 132 atoms): 302 to 829 s each on 16 vCPUs (AMD EPYC, Intel Xeon).", "HSE06-D3(BJ) single point in VASP, after a rough start in RPBE, 8 runs (129 to 132 atoms): 1,443 to 4,720 s each on 32 vCPUs (AMD EPYC, Intel Xeon).", "rev-vdW-DF2 single point of a molecule in VASP, after a rough start in RPBE, 2 runs (2 to 3 atoms): 31 to 46 s each on 8 vCPUs (AMD EPYC).", "RPBE single point of a molecule in VASP, after a rough start in RPBE, 2 runs (2 to 3 atoms): 17 to 18 s each on 8 vCPUs (AMD EPYC, Intel Xeon).", "HSE06-D3(BJ) single point of a molecule in VASP, after a rough start in RPBE, 2 runs (2 to 3 atoms): 25 to 26 s each on 8 vCPUs (AMD EPYC, Intel Xeon).", "r²SCAN+rVV10 force constants by finite differences in VASP, 7 runs (129 to 132 atoms): 3,690 to 15,060 s each on 32 vCPUs (AMD EPYC, Intel Xeon).", "r²SCAN+rVV10 force constants by finite differences in VASP, 2 runs (2 to 3 atoms): 333 to 363 s each on 8 vCPUs (AMD EPYC)."]}